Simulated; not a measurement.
{"formula": "BaLa2Ta2N6", "space_group": "I4/mmm", "property": "surface energy and work function", "of": {"face": "(1 0 1)", "termination": "TaN, with N at 0.39 Å beneath it as cut"}, "method": {"name": "r²SCAN on a slab", "program": "dft", "known_error": "In our r²SCAN tests, work functions were 0.2 eV too low on average and up to 0.7 (37 faces of 16 crystals), and five elements' mean surface energies within 21% of measurement; compounds' are untested."}, "notes": ["Those differ slightly, which adds to the error of any difference between the runs, and can by itself fail a check.", "The surface stress is rough: in our test on one face of a metal, it went from 0.8 to 1.9 N/m with the mesh and the thickness.", "The cut breaks 13.6 La–N (2.72 to 2.93 Å), 4.5 Ba–N (2.89 Å) and 4.5 Ta–N (2.07 Å) bonds per nm², for the two new faces together.", "The slab is bare and stoichiometric. A learned potential (PET-OMat) chose its cut and starting positions, from which r²SCAN relaxed it. A reconstruction may have been missed, and no other thickness was tried.", "The values leave out spin–orbit coupling."], "caution": "Some of these results are doubtful; see the notes after them.", "structure": {"cell": {"a": 4.103, "c": 21.107}, "sites": [["Ba", "2a", 0, 0, 0], ["La", "4e", 0, 0, 0.1812], ["Ta", "4e", 0, 0, 0.3895], ["N", "4e", 0, 0, 0.2997], ["N", "8g", 0, 0.5, 0.0963]], "relaxed_in": "r²SCAN", "starting_structure": "a calculated one, made by putting other elements into a structure from the Materials Project or the Crystallography Open Database and relaxing it with the learned potential PET-OMat", "slab": {"atoms": 33, "thickness_A": 12.1, "surface_cell": {"a": 4.1, "b": 10.95, "gamma": 100.8}}}, "values": {"surface_energy_J_per_m2": 1.05, "work_function_eV": null, "tensile_surface_stress_averaged_over_directions_N_per_m": 2.3, "outer_atoms_move_out_from_slab_middle_A": {"Ta": -0.15, "N": 0.16}}, "ground_state": {"method": "r²SCAN", "program": "dft", "energy_above_hull_meV_per_atom": 25, "magnetic_order": "none"}, "notes_on_the_results": {"notes": ["The crystal has next to no gap, but the slab has one of 0.69 eV, and its Fermi level is taken at the middle of that. So its levels are unreliable, and aren't given as values.", "Another cut of this face gives 1.13 J/m².", "The remaining notes are on the crystal's structure and ground state.", "The ground state's bands, in r²SCAN, touch or overlap only slightly, and that functional can close a real gap."]}, "run_times": {"this_property": ["The learned potential PET-OMat, first guess at the structure, which DFT may not use (11 atoms): 15 s on 4 vCPUs (AMD EPYC).", "The learned potential PET-OMat, screening and relaxations of candidate slabs, 3 runs (at most 112 atoms): from 70 s (1 face) to 5.5 min (12 faces) on 16 vCPUs, summing to 8.4 min.", "r²SCAN relaxation in a fixed cell, 2 runs (cell with vacuum): 65 s (22 atoms, 49 k-points, 6 steps) and 98 s (33 atoms, 27 k-points, 7 steps) on 4 vCPUs.", "r²SCAN single point (22 atoms, 100 k-points, cell with vacuum): 3.0 min on 4 vCPUs (Intel Xeon 6975P-C).", "r²SCAN single point (22 atoms, 700 k-points): 4 s on one H100 GPU.", "r²SCAN single point, 3 runs: from 2.1 min (11 atoms, 1,190 k-points) to 3.6 min (11 atoms, 1,330 k-points) on 4 vCPUs, summing to 8.0 min.", "r²SCAN single point with band energies (22 atoms, 100 k-points, bands at 28 k-points, cell with vacuum): 41 s on 16 vCPUs (AMD EPYC).", "r²SCAN relaxation in a fixed cell, 2 runs (cell with vacuum, 6 steps): 51 s (33 atoms, 36 k-points) and 68 s (66 atoms, 20 k-points) on 16 vCPUs (AMD EPYC).", "r²SCAN single point, 3 runs: from 38 s (33 atoms, 70 k-points, cell with vacuum) to 64 s (66 atoms, 35 k-points, cell with vacuum) on 16 vCPUs (AMD EPYC), summing to 2.8 min.", "r²SCAN single point with band energies, 3 runs (cell with vacuum): from 65 s (33 atoms, 70 k-points, bands at 24 k-points) to 2.0 min (66 atoms, 35 k-points, bands at 17 k-points) on 16 vCPUs (AMD EPYC), summing to 4.2 min.", "Together these used 5.8 vCPU-hours and 4 s of an H100.", "These runs were for 4 cuts of its faces together."]}}